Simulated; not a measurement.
{"formula": "Ba2CaCrO6", "space_group": "Fm-3m", "property": "refractive index and optical absorption", "method": {"name": "r²SCAN by independent particles, moved to HSE06's gap, without excitons, local fields, phonons or spin–orbit coupling", "program": "dft"}, "notes": ["The onsets share the error of HSE06's gap. In our tests on eight compounds of Cr, Fe, Co or Ni without moments, HSE06's gap was always wider than the measured one, by 0.5 to 2.3 eV, about as much as it lay above plain r²SCAN's."], "caution": "Some of these results are doubtful; see the notes after them.", "values": {"refractive_index_at_long_wavelengths": 2.54, "electronic_permittivity": 6.47, "refractive_index_at_589_nm": 3.32, "abbe_number": null, "onset_of_direct_absorption_at_1_per_μm_eV": 1.9, "onset_above_band_gap_eV": 0.25, "onset_of_direct_absorption_at_10_per_μm_eV": 2.23, "direct_absorption_at_589_nm_per_μm": 2.2, "efficiency_of_an_ideal_solar_cell_0.5_μm_thick_by_direct_absorption_percent": 21.9}, "structure": {"cell": {"a": 8.208}, "sites": [["Ba", "8c", 0.25, 0.25, 0.25], ["Ca", "4a", 0, 0, 0], ["Cr", "4b", 0.5, 0.5, 0.5], ["O", "24e", 0.2768, 0, 0]], "relaxed_in": "r²SCAN", "starting_structure": "a calculated one from the Open Quantum Materials Database"}, "ground_state": {"method": "r²SCAN", "program": "dft", "energy_above_hull_meV_per_atom": 98, "magnetic_order": "none"}, "notes_on_the_results": {"notes": ["The shift to HSE06's gap, of 0.93 eV, is probably set by d or f levels. It would then be false for the other transitions, and this spectrum far from the real one.", "Every transition is moved up by 0.93 eV, which makes the least direct gap 1.70 eV, as in HSE06. The band gap in HSE06 is 1.65 eV, and without phonons nothing is absorbed between the two.", "The transition across r²SCAN's least direct gap, at X, is forbidden or nearly so: its Kane energy 2|p|²/m is under 0.01 eV. No transition at that point up to 3.0 eV higher has a mean Kane energy of 1 eV.", "Up to 9 eV, the mean ε₂, smoothed by 0.1 eV, has peaks of 9.2 at 3.3 eV, 1.9 at 4.8 eV, 5.2 at 6.0 eV and 6.9 at 7.9 eV.", "Light of 589 nm lies above the direct gap, so the index there is the real part of a complex one, which we haven't tested and which can change fast with the wavelength. The index rises by 0.0468 from 656 to 486 nm, for an Abbe number of 49.9, which doesn't count, since the crystal absorbs at or near those wavelengths.", "Sunlight (AM1.5G) offers 23.9 mA/cm² above the band gap of 1.65 eV, of which a film 500 nm thick on a mirror, with no reflection at its front, absorbs 17.6 by direct transitions. With only the radiative loss of a perfect absorber with that gap, a film's efficiency would be 21.9%. That is as uncertain as the absorption near the edge.", "The shift exceeds the gap that it corrects, so the strength of the absorption near the edge is uncertain.", "The remaining notes are on the crystal's structure and ground state.", "At its size, the gap in r²SCAN is typically 20 to 40% too narrow, by our tests, and can be under half the real one."], "on_the_method": {"known_error": "In our test on pyrite, in which so large a shift was set by d levels, this method put the edge of absorption over 1 eV too high."}}, "run_times": {"this_property": ["HSE06 single point with band energies (10 atoms, 5×5×5 k-mesh, bands at 3 k-points): 11 s on 16 vCPUs (AMD EPYC).", "r²SCAN single point with independent-particle optics (10 atoms, 6×6×6 k-mesh, 91 bands, k·p interpolation between the k-points): 20 s on 4 vCPUs (AMD EPYC).", "r²SCAN single point with independent-particle optics (10 atoms, 6×6×6 k-mesh, 1 k-point for the optics, 34 empty bands): 9 s on 4 vCPUs (AMD EPYC).", "Together these used 4.9 vCPU-minutes."]}}